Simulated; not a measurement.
{"case": "Zr in place of Mo at the interface of Mo(110) on 4H-SiC(0001)", "method": "The results below are calculated by density functional theory, and not measured. Each follows the name of its functional. The learned potential PET-MAD relaxed 135 starting structures. From its lowest and displacements of the best, r²SCAN in our DFT code (PAW, 500 eV, Gaussian smearing of 0.1 eV) relaxed 12 to 0.02 eV/Å on a shifted 3×2 k-mesh, and gave the listed sites' values on 6×4. The slab has a dipole correction. Its two ends are held, at the distance that PET-MAD's relaxation or else the clean cell gave, unless r²SCAN's stress across it was over 0.3 GPa and so reset that. HSE06, also in our DFT code, ran on the whole cell at r²SCAN's structures. Its value is its difference from r²SCAN on 3×2, added to r²SCAN's. Taking that on 2×2 instead moves the energies and shifts that are given by up to 0.07 eV. For 2 of HSE06's sites our DFT code warned that a state with a gap or unpaired electrons might lie lower, which wasn't pursued. Band edges are the bulk crystal's in the same functional, placed in the cell by the potential at its atoms. For the lower density, only each region's lowest site, and any undistorted rival of a distorted one, were relaxed again by r²SCAN in a wider cell, with spin where they had it and values on 2×3. The meshes leave a change of under about 0.03 eV between the densities unresolved. A site has spin only where a moment is given. Nothing has spin–orbit coupling.", "check_against_measurements": "Too few measurements were found to check this method on compounds: r²SCAN missed 5 measured shifts of the barrier, all but one by hydrogen at an unknown density, by 0.06 eV (root mean square), against 0.14 eV for guessing no change. At contacts on Si and Ge the same method failed its checks of both segregation energies and shifts. No measurement tested a segregation or partition energy at a contact on a compound, which site is lowest, the barriers themselves, or any value in HSE06 or at the lower density.", "numerical_checks": "In 24 cases at contacts, r²SCAN single points in VASP came within 0.08 eV of our DFT code's for one segregation energy each and any shift, and a finer k-mesh moved those by up to 0.04 eV. A longer search found no lower site for that energy but for a form of Se in Si that only a dense sheet can take. A slab thinner by a fifth moved four dopants' energies at one contact by up to 0.07 eV from the semiconductor's interior and 0.13 eV from the metal's.", "limits": "This is one ordered interface at 0 K, with one dopant atom in each cell. It has no steps, dislocations, vacancies, clusters or second phases, which can dominate a real sample, and nothing tests whether so much of the dopant would dissolve.", "interface": "Calculated figures here are r²SCAN's, unless another method is named. Mo (bcc, space group Im-3m, with a = 3.15 Å before straining) is laid with its (110) face on 4H-SiC(0001), and its [−1 1 1] direction along the semiconductor's [0 1 −1 0]. The semiconductor has r²SCAN's own lattice, and the contact is strained to fit it, by −2.3% along that direction and −0.3% across it. That leaves it under a mean compression of 4.3 GPa, which a relaxed film lacks. That stress raises a dopant's energy inside the contact by about 0.13 eV for each 5 Å³ that it adds, and does the opposite for one that shrinks the crystal. This orientation was picked because it fits a small cell, and needn't be the one in which a real film grows. The 4H-SiC ends in a plane of 10 Si. The next plane has 12 Mo, and the one over it 12 Mo. The bonds from the semiconductor to the contact, up to 1.2 times the sum of the covalent radii, are 22 Si–Mo of 2.55 to 3.16 Å and 2 C–Mo of 2.66 Å. The slab has 23 Å of the semiconductor under 14 Å of the contact. The contact's far face is held on the strained crystal's sites, and is bare. Hydrogen closes every bond of the semiconductor's far face. A thick or doped crystal would screen the semiconductor's polarisation, but this slab doesn't, so an electron's energy falls by 0.025 eV for each Å of depth. The learned potential PET-MAD searched over where the contact begins and how the two lie, with single atoms of Mo added or removed, and r²SCAN relaxed 4 of its lowest structures. The lowest of those was taken. Short anneals with that potential then found no lower arrangement of the same atoms. The search may have missed a lower structure, and kept only abrupt ones, so any mixing or further reaction of the two crystals is left out. The structure wasn't compared with a measured one.", "definitions": "The segregation energy is that of the cell with Zr on the lowest site found at the interface, less that with it on the lowest found in one side's interior, both in place of Mo. It is negative where the dopant prefers the interface, which reaches from about 2.8 Å under the boundary to 4.6 Å over it. The boundary is the height at which 4H-SiC, below, meets Mo. The energies in sites count from that lowest site at the interface. Every cell is neutral and has one dopant, so in an interior too the dopants form a sheet. Its carriers can pass to the other side, 1 to 2 nm away, so that reference isn't a bulk crystal's at a set Fermi level. The shift is the doped cell's barrier for electrons less the clean cell's, from the electrostatic potential at the deep atoms of each side, so that it includes any band bending in the first 1 to 2 nm. The barrier for holes changes by as much the other way. A barrier lies between the Fermi level and a band edge of bulk 4H-SiC, and is negative where the Fermi level is in that band. Zr was also tried as an interstitial, with DFT only where the potential put that near the lowest. Sites that replace different atoms are compared at the chemical potentials that the crystals SiC and Mo set. It wasn't tried in place of C or Si, where it may lie lower.", "warnings": ["Some of these results are doubtful; see the notes after them."], "dopant_density_in_1e14_per_cm2": 1.22, "segregation_energy_eV": {"from the interior of Mo": {"r2SCAN": -1.08, "HSE06": -1.21}}, "electron_barrier_shift_eV": {"r2SCAN": 0.07, "HSE06": 0.07}, "lowest_site_at_the_interface": {"relaxed_in": "r2SCAN", "place": "the first atomic layer of Mo", "sort": "in place of Mo", "height_over_the_boundary_A": 0.9, "neighbours": "1 C at 2.60 Å, 10 Mo at 2.74 to 3.38 Å and 3 Si at 2.79 to 2.84 Å", "replaces_atom": 211}, "barriers_eV": {"r2SCAN": {"clean": {"for electrons": 1.65, "for holes": 0.95}, "doped": {"for electrons": 1.72, "for holes": 0.88}}, "HSE06": {"clean": {"for electrons": 1.95, "for holes": 1.19}, "doped": {"for electrons": 2.02, "for holes": 1.12}}}, "at_a_lower_density_in_r2SCAN": {"dopant_density_in_1e14_per_cm2": 0.61, "segregation_energy_eV": {"from the interior of Mo": -1.13}, "electron_barrier_shift_eV": 0.04, "neighbours_at_the_interface": "1 C at 2.59 Å, 10 Mo at 2.74 to 3.37 Å and 3 Si at 2.78 to 2.83 Å"}, "sites": [{"relaxed_in": "r2SCAN", "place": "the first atomic layer of Mo", "sort": "in place of Mo", "height_over_the_boundary_A": 0.9, "neighbours": "1 C at 2.60 Å, 10 Mo at 2.74 to 3.38 Å and 3 Si at 2.79 to 2.84 Å", "replaces_atom": 211, "counts_as_the_interface": true, "energy_eV": {"r2SCAN": 0.0, "HSE06": 0.0}, "electron_barrier_shift_eV": {"r2SCAN": 0.07, "HSE06": 0.07}}, {"relaxed_in": "r2SCAN", "place": "the first atomic layer of Mo", "sort": "in place of Mo", "height_over_the_boundary_A": 0.9, "neighbours": "3 Si at 2.66 to 3.08 Å, 1 C at 2.71 Å and 10 Mo at 2.72 to 3.38 Å", "replaces_atom": 229, "counts_as_the_interface": true, "energy_eV": {"r2SCAN": 0.48}, "electron_barrier_shift_eV": {"r2SCAN": 0.03}}, {"relaxed_in": "r2SCAN", "place": "the first atomic layer of Mo", "sort": "in place of Mo", "height_over_the_boundary_A": 0.9, "neighbours": "3 Si at 2.69 to 3.23 Å, 10 Mo at 2.71 to 3.35 Å and 1 C at 2.80 Å", "replaces_atom": 226, "counts_as_the_interface": true, "energy_eV": {"r2SCAN": 0.42}, "electron_barrier_shift_eV": {"r2SCAN": 0.03}}, {"relaxed_in": "r2SCAN", "place": "the first atomic layer of Mo", "sort": "in place of Mo", "height_over_the_boundary_A": 1.0, "neighbours": "10 Mo at 2.71 to 3.26 Å, 3 Si at 2.77 to 3.16 Å and 1 C at 3.17 Å", "replaces_atom": 220, "counts_as_the_interface": true, "energy_eV": {"r2SCAN": 0.36}, "electron_barrier_shift_eV": {"r2SCAN": -0.03}}, {"relaxed_in": "r2SCAN", "place": "the interior of Mo", "sort": "in place of Mo", "height_over_the_boundary_A": 7.9, "neighbours": "14 Mo at 2.71 to 3.18 Å", "replaces_atom": 247, "counts_as_the_interface": false, "energy_eV": {"r2SCAN": 1.08, "HSE06": 1.21}}], "change_in_an_electrons_potential_energy": {"about": "In r²SCAN, with the dopant on that lowest site: the median over the other atoms in slices of 4 Å, against the deep atoms of 4H-SiC.", "height_over_the_boundary_A": [-25, -22, -18, -14, -10, -6, -2, 2, 7, 10, 14], "eV": [0.0, 0.0, 0.0, 0.0, -0.01, -0.01, -0.02, -0.05, -0.07, -0.07, -0.07]}, "structures": {"about": "Cartesian positions in Å, both relaxed in r²SCAN. The doped one has the lowest site at the interface, and began from PET-MAD's relaxed structure. Atoms count from 1.", "cell": [[-1.5388, 7.9959, 0.0], [-9.2329, -5.3306, 0.0], [0.0, 0.0, 53.2807]], "boundary_z": 32.09, "held_atoms": [1, 2, 9, 10, 17, 18, 25, 26, 33, 34, 41, 42, 49, 50, 57, 58, 65, 66, 73, 74, 81, 82, 83, 84, 85, 86, 87, 88, 89, 90, 249, 250, 253, 254, 257, 258, 261, 262, 265, 266, 269, 270, 273, 274, 277, 278, 281, 282, 285, 286, 289, 290, 293, 294], "clean": ["C -7.697 -2.661 7.580", "Si -9.236 -3.549 8.171", "C -9.239 -3.551 10.056", "Si -1.546 0.891 10.691", "C -1.549 0.890 12.583", "Si -9.243 -3.553 13.210", "C -9.246 -3.554 15.096", "Si -7.708 -2.666 15.730", "C -9.236 0.004 7.580", "Si -1.542 4.447 8.171", "C -1.545 4.445 10.056", "Si -3.084 3.556 10.691", "C -3.088 3.555 12.583", "Si -1.549 4.443 13.210", "C -1.552 4.442 15.096", "Si -9.247 0.000 15.730", "C -4.619 -2.661 7.580", "Si -6.158 -3.549 8.171", "C -6.161 -3.551 10.056", "Si -7.701 -4.439 10.691", "C -7.704 -4.441 12.583", "Si -6.166 -3.553 13.210", "C -6.169 -3.554 15.096", "Si -4.630 -2.666 15.730", "C -6.158 0.004 7.580", "Si -7.697 -0.884 8.171", "C -7.700 -0.885 10.056", "Si -9.240 -1.774 10.691", "C -9.243 -1.775 12.583", "Si -7.704 -0.887 13.210", "C -7.707 -0.889 15.096", "Si -6.169 0.000 15.730", "C -7.697 2.670 7.580", "Si -9.236 1.781 8.171", "C -9.239 1.780 10.056", "Si -1.546 6.222 10.691", "C -1.549 6.220 12.583", "Si -9.243 1.778 13.210", "C -9.246 1.777 15.096", "Si -7.708 2.665 15.730", "C -3.081 0.004 7.580", "Si -4.619 -0.884 8.171", "C -4.623 -0.885 10.056", "Si -6.162 -1.774 10.691", "C -6.165 -1.775 12.583", "Si -4.627 -0.887 13.210", "C -4.630 -0.889 15.096", "Si -3.092 0.000 15.730", "C -4.619 2.670 7.580", "Si -6.158 1.781 8.171", "C -6.161 1.780 10.056", "Si -7.701 0.891 10.691", "C -7.704 0.890 12.583", "Si -6.166 1.778 13.210", "C -6.169 1.777 15.096", "Si -4.630 2.665 15.730", "C -0.003 0.004 7.580", "Si -1.542 -0.884 8.171", "C -1.545 -0.885 10.056", "Si -3.084 -1.774 10.691", "C -3.087 -1.775 12.583", "Si -1.549 -0.887 13.210", "C -1.552 -0.889 15.096", "Si -0.014 0.000 15.730", "C -1.542 2.670 7.580", "Si -3.081 1.781 8.171", "C -3.084 1.780 10.056", "Si -4.623 0.891 10.691", "C -4.626 0.890 12.583", "Si -3.088 1.778 13.210", "C -3.091 1.777 15.096", "Si -1.553 2.665 15.730", "C -3.081 5.335 7.580", "Si -4.619 4.447 8.171", "C -4.623 4.445 10.056", "Si -6.162 3.556 10.691", "C -6.165 3.555 12.583", "Si -4.627 4.443 13.210", "C -4.630 4.442 15.096", "Si -3.092 5.330 15.730", "H -7.697 -2.661 6.480", "H -9.236 0.004 6.480", "H -4.619 -2.661 6.481", "H -6.158 0.004 6.480", "H -7.697 2.670 6.480", "H -3.080 0.004 6.480", "H -4.619 2.670 6.480", "H -0.003 0.004 6.480", "H -1.542 2.670 6.480", "H -3.080 5.335 6.480", "C -7.711 -2.667 17.622", "Si -9.251 -3.556 18.250", "C -9.254 -3.557 20.135", "Si -1.561 0.885 20.770", "C -9.250 -0.002 17.622", "Si -1.556 4.440 18.249", "C -1.559 4.439 20.135", "Si -3.099 3.550 20.769", "C -4.634 -2.667 17.622", "Si -6.173 -3.556 18.250", "C -6.176 -3.557 20.135", "Si -7.716 -4.446 20.770", "C -6.172 -0.002 17.622", "Si -7.712 -0.890 18.249", "C -7.715 -0.892 20.135", "Si -9.254 -1.780 20.770", "C -7.711 2.664 17.622", "Si -9.250 1.775 18.249", "C -9.253 1.774 20.134", "Si -1.559 6.216 20.769", "C -3.095 -0.002 17.622", "Si -4.634 -0.890 18.250", "C -4.637 -0.892 20.135", "Si -6.177 -1.781 20.770", "C -4.633 2.664 17.622", "Si -6.173 1.775 18.249", "C -6.176 1.774 20.135", "Si -7.715 0.885 20.769", "C -0.017 -0.002 17.622", "Si -1.556 -0.890 18.250", "C -1.560 -0.892 20.135", "Si -3.099 -1.781 20.770", "C -1.556 2.664 17.622", "Si -3.095 1.775 18.249", "C -3.098 1.774 20.135", "Si -4.638 0.885 20.770", "C -3.095 5.329 17.622", "Si -4.634 4.440 18.249", "C -4.637 4.439 20.134", "Si -6.176 3.550 20.769", "C -1.564 0.883 22.662", "Si -9.259 -3.559 23.288", "C -9.263 -3.559 25.172", "Si -7.720 -2.673 25.801", "C -7.721 -2.675 27.681", "Si -9.258 -3.560 28.313", "C -9.263 -3.564 30.181", "Si -1.560 0.883 30.873", "C -3.102 3.549 22.661", "Si -1.564 4.438 23.287", "C -1.567 4.437 25.172", "Si -9.267 -0.008 25.813", "C -9.273 -0.010 27.709", "Si -1.568 4.435 28.364", "C -1.568 4.438 30.320", "Si -3.141 3.512 30.870", "C -7.719 -4.448 22.661", "Si -7.719 4.435 23.288", "C -7.721 4.431 25.172", "Si -4.647 -2.672 25.806", "C -4.652 -2.674 27.693", "Si -6.192 -3.564 28.325", "C -6.198 -3.562 30.205", "Si -7.749 -4.442 30.877", "C -9.257 -1.781 22.662", "Si -7.719 -0.892 23.290", "C -7.722 -0.892 25.177", "Si -6.182 0.001 25.811", "C -6.183 0.004 27.707", "Si -7.721 -0.900 28.309", "C -7.716 -0.901 30.167", "Si -9.213 -1.796 30.863", "C -1.562 6.214 22.660", "Si -9.257 1.772 23.290", "C -9.260 1.770 25.178", "Si -7.719 2.654 25.816", "C -7.722 2.649 27.718", "Si -9.276 1.768 28.329", "C -9.276 1.772 30.210", "Si -1.589 6.253 30.908", "C -6.181 -1.783 22.662", "Si -4.643 -0.894 23.288", "C -4.647 -0.894 25.172", "Si -3.104 -0.008 25.801", "C -3.105 -0.010 27.681", "Si -4.642 -0.894 28.313", "C -4.647 -0.899 30.181", "Si -6.177 -1.783 30.873", "C -7.718 0.884 22.661", "Si -6.180 1.773 23.287", "C -6.184 1.772 25.172", "Si -4.651 2.657 25.813", "C -4.656 2.655 27.709", "Si -6.185 1.770 28.364", "C -6.185 1.772 30.320", "Si -7.757 0.847 30.870", "C -3.103 -1.782 22.661", "Si -3.102 7.100 23.288", "C -3.105 7.096 25.172", "Si -0.030 -0.007 25.806", "C -0.036 -0.009 27.693", "Si -1.575 -0.899 28.325", "C -1.582 -0.897 30.205", "Si -3.133 -1.777 30.877", "C -4.641 0.884 22.662", "Si -3.103 1.773 23.290", "C -3.106 1.774 25.177", "Si -1.566 2.666 25.811", "C -1.567 2.669 27.707", "Si -3.105 1.765 28.309", "C -3.099 1.764 30.167", "Si -4.596 0.870 30.863", "C -6.178 3.549 22.660", "Si -4.640 4.437 23.290", "C -4.643 4.435 25.178", "Si -3.103 5.319 25.816", "C -3.106 5.314 27.718", "Si -4.659 4.434 28.329", "C -4.659 4.437 30.210", "Si -6.206 3.588 30.908", "Mo -1.473 4.428 33.018", "Mo -1.602 2.906 35.530", "Mo -1.743 1.329 37.760", "Mo -3.778 3.109 33.326", "Mo -3.942 1.534 35.500", "Mo -4.042 -0.011 37.757", "Mo -1.742 1.329 33.383", "Mo -1.859 -0.240 35.517", "Mo -3.527 6.211 37.760", "Mo -10.429 2.262 33.282", "Mo -1.353 5.985 35.481", "Mo -1.485 4.436 37.748", "Mo -6.089 1.762 33.018", "Mo -6.219 0.240 35.530", "Mo -6.360 -1.336 37.760", "Mo -4.055 0.002 33.299", "Mo -4.163 -1.574 35.537", "Mo -5.831 4.874 37.748", "Mo -3.521 6.271 33.286", "Mo -3.633 4.669 35.456", "Mo -3.793 3.099 37.756", "Mo -8.395 0.443 33.326", "Mo -8.558 -1.131 35.500", "Mo -8.658 -2.676 37.757", "Mo -6.358 -1.336 33.383", "Mo -6.475 -2.906 35.517", "Mo -8.143 3.546 37.760", "Mo -5.970 3.320 35.481", "Mo -6.101 1.771 37.748", "Mo -8.672 -2.663 33.299", "Mo -8.780 -4.239 35.537", "Mo -10.447 2.209 37.748", "Mo -8.138 3.605 33.286", "Mo -8.249 2.004 35.456", "Mo -8.410 0.434 37.756", "Mo -5.813 4.927 33.282", "Mo -1.866 -0.235 40.011", "Mo -3.538 6.211 42.269", "Mo -3.669 4.653 44.526", "Mo -3.797 3.098 46.781", "Mo -4.178 -1.560 40.018", "Mo -5.845 4.876 42.271", "Mo -5.977 3.320 44.526", "Mo -6.105 1.765 46.781", "Mo -3.663 4.655 40.007", "Mo -3.794 3.100 42.270", "Mo -3.925 1.543 44.526", "Mo -4.054 -0.012 46.781", "Mo -1.611 2.878 40.013", "Mo -1.744 1.324 42.272", "Mo -1.874 -0.234 44.526", "Mo -3.541 6.207 46.781", "Mo -6.482 -2.900 40.011", "Mo -8.154 3.546 42.269", "Mo -8.285 1.987 44.526", "Mo -8.414 0.432 46.781", "Mo -5.971 3.323 40.016", "Mo -6.103 1.769 42.268", "Mo -6.234 0.210 44.526", "Mo -6.362 -1.344 46.781", "Mo -3.922 1.549 40.010", "Mo -4.051 -0.012 42.269", "Mo -4.182 -1.566 44.526", "Mo -5.849 4.875 46.781", "Mo -8.795 -4.226 40.018", "Mo -10.461 2.210 42.271", "Mo -1.361 5.985 44.526", "Mo -1.489 4.431 46.781", "Mo -8.280 1.990 40.007", "Mo -8.410 0.434 42.270", "Mo -8.542 -1.122 44.526", "Mo -8.670 -2.677 46.781", "Mo -6.227 0.213 40.013", "Mo -6.360 -1.341 42.272", "Mo -6.490 -2.899 44.526", "Mo -8.157 3.542 46.781", "Mo -1.354 5.988 40.016", "Mo -1.487 4.435 42.268", "Mo -1.617 2.876 44.526", "Mo -1.745 1.321 46.781", "Mo -8.539 -1.116 40.010", "Mo -8.667 -2.677 42.269", "Mo -8.798 -4.232 44.526", "Mo -10.465 2.209 46.781"], "doped": ["C -7.697 -2.661 7.523", "Si -9.236 -3.549 8.113", "C -9.239 -3.553 9.998", "Si -1.545 0.888 10.634", "C -1.547 0.885 12.525", "Si -9.242 -3.558 13.153", "C -9.244 -3.561 15.039", "Si -7.706 -2.674 15.673", "C -9.236 0.004 7.523", "Si -1.542 4.447 8.113", "C -1.545 4.443 9.998", "Si -3.084 3.554 10.634", "C -3.086 3.550 12.525", "Si -1.548 4.438 13.153", "C -1.550 4.435 15.038", "Si -9.245 -0.008 15.673", "C -4.619 -2.661 7.523", "Si -6.158 -3.549 8.113", "C -6.161 -3.553 9.998", "Si -7.700 -4.442 10.634", "C -7.703 -4.446 12.525", "Si -6.164 -3.558 13.153", "C -6.167 -3.561 15.038", "Si -4.628 -2.674 15.673", "C -6.158 0.004 7.523", "Si -7.697 -0.884 8.113", "C -7.700 -0.888 9.998", "Si -9.239 -1.777 10.634", "C -9.242 -1.780 12.525", "Si -7.703 -0.893 13.153", "C -7.706 -0.896 15.039", "Si -6.167 -0.008 15.673", "C -7.697 2.670 7.523", "Si -9.236 1.781 8.113", "C -9.239 1.777 9.998", "Si -1.545 6.219 10.634", "C -1.548 6.215 12.525", "Si -9.242 1.773 13.153", "C -9.244 1.769 15.039", "Si -7.706 2.657 15.673", "C -3.081 0.005 7.523", "Si -4.619 -0.884 8.113", "C -4.622 -0.888 9.998", "Si -6.161 -1.777 10.634", "C -6.164 -1.780 12.525", "Si -4.625 -0.893 13.153", "C -4.628 -0.896 15.039", "Si -3.090 -0.008 15.674", "C -4.619 2.670 7.523", "Si -6.158 1.781 8.113", "C -6.161 1.777 9.998", "Si -7.700 0.888 10.634", "C -7.703 0.885 12.525", "Si -6.164 1.773 13.153", "C -6.167 1.769 15.038", "Si -4.628 2.657 15.673", "C -0.003 0.004 7.523", "Si -1.542 -0.884 8.113", "C -1.545 -0.888 9.998", "Si -3.084 -1.777 10.634", "C -3.086 -1.780 12.525", "Si -1.548 -0.893 13.153", "C -1.550 -0.896 15.039", "Si -0.012 -0.008 15.674", "C -1.542 2.670 7.523", "Si -3.081 1.781 8.113", "C -3.083 1.777 9.998", "Si -4.623 0.888 10.634", "C -4.625 0.885 12.525", "Si -3.087 1.773 13.153", "C -3.089 1.769 15.039", "Si -1.551 2.657 15.673", "C -3.081 5.335 7.523", "Si -4.619 4.447 8.113", "C -4.622 4.443 9.998", "Si -6.161 3.554 10.634", "C -6.164 3.550 12.525", "Si -4.625 4.438 13.153", "C -4.628 4.435 15.039", "Si -3.089 5.322 15.673", "H -7.697 -2.661 6.423", "H -9.236 0.004 6.423", "H -4.619 -2.661 6.423", "H -6.158 0.004 6.423", "H -7.697 2.670 6.423", "H -3.080 0.004 6.423", "H -4.619 2.670 6.423", "H -0.003 0.004 6.423", "H -1.542 2.670 6.423", "H -3.080 5.335 6.423", "C -7.708 -2.677 17.565", "Si -9.248 -3.566 18.193", "C -9.250 -3.569 20.079", "Si -1.557 0.872 20.714", "C -9.247 -0.012 17.565", "Si -1.553 4.430 18.193", "C -1.556 4.427 20.078", "Si -3.095 3.538 20.713", "C -4.631 -2.677 17.565", "Si -6.170 -3.566 18.193", "C -6.172 -3.570 20.079", "Si -7.712 -4.459 20.714", "C -6.170 -0.012 17.565", "Si -7.709 -0.901 18.193", "C -7.711 -0.904 20.078", "Si -9.250 -1.793 20.714", "C -7.708 2.654 17.565", "Si -9.248 1.765 18.193", "C -9.250 1.761 20.078", "Si -1.556 6.203 20.713", "C -3.092 -0.012 17.565", "Si -4.631 -0.901 18.193", "C -4.634 -0.904 20.079", "Si -6.174 -1.793 20.713", "C -4.631 2.653 17.565", "Si -6.170 1.765 18.193", "C -6.172 1.761 20.078", "Si -7.711 0.872 20.713", "C -0.014 -0.012 17.565", "Si -1.554 -0.901 18.193", "C -1.556 -0.904 20.079", "Si -3.096 -1.794 20.713", "C -1.553 2.654 17.565", "Si -3.092 1.765 18.193", "C -3.095 1.761 20.078", "Si -4.634 0.873 20.713", "C -3.092 5.319 17.565", "Si -4.631 4.430 18.193", "C -4.633 4.426 20.078", "Si -6.172 3.538 20.713", "C -1.560 0.868 22.606", "Si -9.255 -3.573 23.232", "C -9.258 -3.576 25.117", "Si -7.713 -2.691 25.744", "C -7.713 -2.695 27.624", "Si -9.251 -3.587 28.246", "C -9.253 -3.603 30.103", "Si -1.550 0.869 30.822", "C -3.097 3.535 22.605", "Si -1.559 4.423 23.233", "C -1.561 4.420 25.118", "Si -9.262 -0.027 25.763", "C -9.265 -0.032 27.662", "Si -1.561 4.416 28.335", "C -1.557 4.418 30.310", "Si -3.166 3.471 30.825", "C -7.715 -4.463 22.606", "Si -7.714 4.419 23.231", "C -7.715 4.414 25.115", "Si -4.641 -2.689 25.748", "C -4.646 -2.692 27.634", "Si -6.183 -3.582 28.269", "C -6.186 -3.581 30.153", "Si -7.736 -4.463 30.816", "C -9.252 -1.796 22.606", "Si -7.714 -0.907 23.235", "C -7.716 -0.908 25.123", "Si -6.176 -0.016 25.756", "C -6.176 -0.014 27.653", "Si -7.710 -0.922 28.258", "C -7.699 -0.930 30.116", "Si -9.174 -1.861 30.806", "C -1.557 6.199 22.604", "Si -9.251 1.755 23.235", "C -9.252 1.751 25.122", "Si -7.712 2.638 25.758", "C -7.711 2.632 27.660", "Si -9.264 1.753 28.264", "C -9.259 1.760 30.138", "Si -1.584 6.282 30.820", "C -6.177 -1.797 22.605", "Si -4.639 -0.909 23.231", "C -4.642 -0.911 25.114", "Si -3.100 -0.025 25.741", "C -3.102 -0.029 27.618", "Si -4.634 -0.914 28.258", "C -4.635 -0.924 30.129", "Si -6.159 -1.805 30.825", "C -7.713 0.869 22.604", "Si -6.175 1.757 23.231", "C -6.177 1.755 25.115", "Si -4.645 2.639 25.759", "C -4.650 2.634 27.656", "Si -6.179 1.750 28.314", "C -6.184 1.745 30.281", "Si -7.767 0.812 30.834", "C -3.099 -1.798 22.605", "Si -3.098 7.084 23.231", "C -3.100 7.077 25.114", "Si -0.025 -0.026 25.744", "C -0.029 -0.033 27.625", "Si -1.573 -0.914 28.259", "C -1.584 -0.904 30.133", "Si -3.119 -1.805 30.820", "C -4.635 0.870 22.605", "Si -3.098 1.759 23.234", "C -3.100 1.758 25.122", "Si -1.561 2.651 25.759", "C -1.561 2.652 27.657", "Si -3.098 1.742 28.254", "C -3.097 1.735 30.112", "Si -4.590 0.839 30.814", "C -6.173 3.534 22.604", "Si -4.635 4.422 23.235", "C -4.637 4.418 25.124", "Si -3.095 5.301 25.763", "C -3.096 5.294 27.667", "Si -4.653 4.415 28.269", "C -4.657 4.415 30.143", "Si -6.194 3.570 30.853", "Zr -1.492 4.426 32.913", "Mo -1.603 2.904 35.544", "Mo -1.746 1.343 37.748", "Mo -3.849 3.090 33.306", "Mo -3.943 1.550 35.492", "Mo -4.043 0.002 37.756", "Mo -1.724 1.327 33.361", "Mo -1.858 -0.229 35.512", "Mo -3.533 6.225 37.762", "Mo -10.433 2.242 33.238", "Mo -1.359 6.016 35.498", "Mo -1.487 4.444 37.753", "Mo -6.078 1.769 32.953", "Mo -6.212 0.250 35.536", "Mo -6.359 -1.326 37.762", "Mo -4.056 0.013 33.291", "Mo -4.170 -1.558 35.532", "Mo -5.834 4.887 37.747", "Mo -3.578 6.321 33.261", "Mo -3.638 4.680 35.456", "Mo -3.798 3.114 37.755", "Mo -8.330 0.515 33.349", "Mo -8.559 -1.109 35.501", "Mo -8.653 -2.670 37.755", "Mo -6.354 -1.322 33.355", "Mo -6.472 -2.886 35.511", "Mo -8.146 3.557 37.763", "Mo -5.982 3.339 35.482", "Mo -6.102 1.782 37.747", "Mo -8.614 -2.690 33.266", "Mo -8.774 -4.214 35.534", "Mo -10.449 2.216 37.741", "Mo -8.153 3.615 33.269", "Mo -8.248 2.026 35.459", "Mo -8.407 0.440 37.759", "Mo -5.830 4.941 33.254", "Mo -1.865 -0.229 40.009", "Mo -3.538 6.214 42.269", "Mo -3.669 4.653 44.526", "Mo -3.797 3.098 46.781", "Mo -4.181 -1.553 40.017", "Mo -5.845 4.878 42.272", "Mo -5.977 3.320 44.526", "Mo -6.105 1.765 46.781", "Mo -3.665 4.662 40.005", "Mo -3.794 3.102 42.270", "Mo -3.925 1.543 44.526", "Mo -4.054 -0.012 46.781", "Mo -1.611 2.885 40.008", "Mo -1.745 1.326 42.273", "Mo -1.874 -0.234 44.526", "Mo -3.541 6.207 46.781", "Mo -6.482 -2.893 40.010", "Mo -8.155 3.549 42.268", "Mo -8.285 1.987 44.526", "Mo -8.414 0.433 46.781", "Mo -5.970 3.330 40.015", "Mo -6.104 1.772 42.269", "Mo -6.234 0.210 44.526", "Mo -6.362 -1.344 46.781", "Mo -3.922 1.556 40.008", "Mo -4.051 -0.009 42.269", "Mo -4.182 -1.566 44.526", "Mo -5.849 4.875 46.781", "Mo -8.798 -4.217 40.013", "Mo -10.461 2.212 42.272", "Mo -1.361 5.985 44.526", "Mo -1.489 4.431 46.781", "Mo -8.281 1.997 40.005", "Mo -8.411 0.437 42.270", "Mo -8.542 -1.122 44.526", "Mo -8.670 -2.677 46.781", "Mo -6.227 0.220 40.014", "Mo -6.361 -1.338 42.273", "Mo -6.490 -2.899 44.526", "Mo -8.157 3.542 46.781", "Mo -1.354 5.995 40.012", "Mo -1.489 4.437 42.269", "Mo -1.617 2.876 44.526", "Mo -1.745 1.321 46.781", "Mo -8.540 -1.108 40.011", "Mo -8.668 -2.675 42.270", "Mo -8.798 -4.232 44.526", "Mo -10.465 2.209 46.781"]}, "notes_on_the_results": {"warnings": ["In r²SCAN the fit leaves Mo under a mean pressure of 4.3 GPa, which can move a misfitting dopant's energy there by tenths of an eV from a relaxed film's.", "The clean cell has a built-in field, so its band edges are followed to the boundary, and in r²SCAN its barriers change by 0.02 eV for each Å by which that is placed differently."]}, "run_times": ["r²SCAN relaxation in our DFT code, 15 runs (294 atoms): 379 to 1,114 s each on 16 vCPUs (AMD EPYC).", "search of the dopant's sites with the learned potential PET-MAD (294 atoms): 1,467 s on 16 vCPUs (AMD EPYC).", "r²SCAN single point in our DFT code, 8 runs (294 to 588 atoms): 764 to 1,291 s each on 32 vCPUs (AMD EPYC).", "HSE06 single point in our DFT code, 3 runs (294 atoms): 431 to 461 s each on 60 vCPUs (AMD EPYC, Intel Xeon).", "r²SCAN single point in our DFT code, 6 runs (294 atoms): 271 to 410 s each on 16 vCPUs (AMD EPYC).", "HSE06 single point in our DFT code, 3 runs (294 atoms): 381 to 444 s each on 32 vCPUs (AMD EPYC).", "r²SCAN relaxation in our DFT code, 4 runs (588 atoms): 310 to 1,715 s each on 60 vCPUs (Intel Xeon).", "run in our DFT code that needed a larger machine (588 atoms): 214 s on 32 vCPUs (AMD EPYC).", "r²SCAN single point in our DFT code (588 atoms): 215 s on 60 vCPUs (Intel Xeon).", "r²SCAN band edges of a bulk crystal in our DFT code, 2 runs (8 atoms): 7 s each on 16 vCPUs (AMD EPYC).", "HSE06 band edges of a bulk crystal in our DFT code (8 atoms): 13 s on 16 vCPUs (AMD EPYC)."]}